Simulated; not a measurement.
{"formula": "Hf3ZrO8", "space_group": "P-1", "property": "point defect", "of": {"defect": "interstitial Zr"}, "method": {"name": "HSE06 supercell at one k-point, with the atoms held where r²SCAN left them after a search in PBEsol, and corrected for its size", "program": "VASP 6.6.1, with our DFT code for the band gap and the permittivities, and pydefect 0.10.1 for the correction", "known_error": "This sort of defect wasn't checked systematically, but donors' levels deeper than 0.1 eV were 0.3 eV from measured ones on average, and anion vacancies' 0.5 eV."}, "notes": ["Charges from +4 to −2 were calculated, in a supercell of 96 atoms whose images lie 10.6 Å apart. There, at one mean-value k-point, away from Γ, VASP relaxed 15 defect structures with PBEsol, and then, with r²SCAN, the best at each charge that the defect held. A relaxation stops, often at its first step in the second functional, once it is predicted to gain under 4 meV more in the first or 8 meV in the second, and that gain is counted. One that runs out of steps may have up to 50 meV left. The size correction (after Kumagai and Oba) uses a static permittivity of 15 to 21 by axis.", "VASP then ran HSE06 on seven of the defect's structures and on the perfect cell, with the atoms held. Those are the states that were stable in r²SCAN or might become so, and the hybrid hasn't tested any other charge. The valence-band top is the perfect cell's highest level, moved by r²SCAN's step from its k-point to the true top, and the gap of 5.5 eV is HSE06's by our DFT code. These values leave out spin–orbit coupling, which hardly changes the ground state's gap.", "Each charge's spin was chosen in PBEsol, at a k-point that splits degenerate levels, so a higher one may be the true one. Only its likeliest places were calculated, so a lower one may have been missed. Only the nearest neighbours are listed, so longer bonds may be left out.", "The remaining notes are on the crystal's structure and ground state.", "The gap in r²SCAN is typically 20 to 30% too narrow, by our tests."], "caution": "Some of these results are doubtful; see the notes after them.", "structure": {"cell": {"a": 5.124, "b": 5.304, "c": 10.385, "alpha": 89.94, "beta": 89.92, "gamma": 80.54}, "sites": [["Hf", "2i", 0.2232, 0.2082, 0.4791], ["Hf", "2i", 0.2236, 0.2084, 0.9794], ["Hf", "2i", 0.2244, 0.7089, 0.7712], ["Zr", "2i", 0.224, 0.7088, 0.2711], ["O", "2i", 0.0497, 0.9791, 0.1281], ["O", "2i", 0.0504, 0.4769, 0.1206], ["O", "2i", 0.0526, 0.9777, 0.6284], ["O", "2i", 0.0536, 0.4797, 0.6207], ["O", "2i", 0.4289, 0.3458, 0.8335], ["O", "2i", 0.4303, 0.342, 0.3333], ["O", "2i", 0.4306, 0.844, 0.4175], ["O", "2i", 0.4314, 0.8451, 0.9164]], "relaxed_in": "r²SCAN", "starting_structure": "an ordered model of a disordered alloy, made by putting other elements into a structure from the Materials Project or the Crystallography Open Database and relaxing it with the learned potential PET-OMat"}, "values": {"host_band_gap_eV": 5.51, "stable_charges": [4, 3, 2, 1, 0, -1, -2], "transition_levels": [{"charges": "+4/+3", "above_valence_band_eV": 3.03, "below_conduction_band_eV": 2.48}, {"charges": "+3/+2", "above_valence_band_eV": 3.66, "below_conduction_band_eV": 1.85}, {"charges": "+2/+1", "above_valence_band_eV": 4.12, "below_conduction_band_eV": 1.39}, {"charges": "+1/0", "above_valence_band_eV": 4.43, "below_conduction_band_eV": 1.08}, {"charges": "0/-1", "above_valence_band_eV": 5.19, "below_conduction_band_eV": 0.32}, {"charges": "-1/-2", "above_valence_band_eV": 5.23, "below_conduction_band_eV": 0.28}]}, "ground_state": {"method": "r²SCAN", "program": "our DFT code", "energy_above_hull_meV_per_atom": 0, "magnetic_order": "none"}, "notes_on_the_results": {"notes": ["As the Fermi level rises through the gap, the defect's charge goes from +4 to +3, then +2, then +1, then 0, then −1, then −2. (+4/+3) lies 3.03 eV above the valence-band top and 2.48 eV below the conduction-band bottom. (+3/+2) lies 3.66 eV above the valence-band top and 1.85 eV below the conduction-band bottom. (+2/+1) lies 4.12 eV above the valence-band top and 1.39 eV below the conduction-band bottom. (+1/0) lies 4.43 eV above the valence-band top and 1.08 eV below the conduction-band bottom. (0/−1) lies 5.19 eV above the valence-band top and 0.32 eV below the conduction-band bottom. (−1/−2) lies 5.23 eV above the valence-band top and 0.28 eV below the conduction-band bottom.", "Counting from the valence-band top, the study from r²SCAN's energies, in the same gap, has (+4/+3) at 2.99 eV; (+3/+2) at 3.59 eV; (+2/+1) at 4.02 eV; (+1/0) at 4.22 eV; (0/−2) at 5.12 eV.", "At a charge of +4, it has 6 O at 1.99 to 2.35 Å. At a charge of +3, with one unpaired electron and 82% of the atoms' spin on one Zr and one Hf, it has 7 O at 2.05 to 2.45 Å. At a charge of +2, it has 7 O at 2.12 to 2.47 Å and 1 Hf at 2.54 Å. At a charge of +1, with one unpaired electron and 70% of the atoms' spin on one Zr and one Hf, it has 7 O at 2.13 to 2.49 Å and 1 Hf at 2.57 Å. At a charge of 0, it has 6 O at 2.14 to 2.49 Å and 2 Hf at 2.57 Å.", "Where Zr has a partly filled d or f shell, its levels are less sure, since its structures and spins are r²SCAN's, and a hybrid too can misplace such a shell. That near the conduction-band bottom, and at so high a charge, (−1/−2) may not lie in the gap at all, given the error of the correction for the cell's size.", "The charge −1 is stable by only 0.02 eV, which is within this method's error, so it may not be stable at all. In the study in r²SCAN, the last electron at a charge of −1 and −2 is bound hardly more deeply, if at all, than one that traps itself in the perfect crystal, which gains 0.29 eV with its self-interaction avoided. So it may belong or pass to the host, and those charges may not be stable. HSE06 often makes so wide a gap too narrow, by a few tenths of an eV or, in the widest, by over 2 eV, so levels may lie further from one edge or both than is given, and one just inside the true gap may be missed."]}, "run_times": {"this_property": ["Our DFT code, r²SCAN single point (24 atoms, 40 k-points): 18 s on 4 vCPUs (AMD EPYC).", "Our DFT code, HSE06 single point with band energies (24 atoms, 18 k-points, bands at 2 k-points): 1.8 min on 16 vCPUs (AMD EPYC).", "Our DFT code, r²SCAN single point with band energies (24 atoms, 72 k-points, bands at 4 k-points): 12 s on 16 vCPUs (AMD EPYC).", "Our DFT code, r²SCAN DFPT Γ-point phonons, permittivity and Born charges with their ground state (24 atoms, 40 k-points, further k-points of its own for the field's response): 94 s on 16 vCPUs (AMD EPYC).", "pydefect, finite-size charge corrections, 25 runs: 2 to 4 s each on 4 vCPUs (AMD EPYC), summing to 68 s.", "Its runs, timed or not, include those on the perfect crystal, and the semilocal search for the defect's structures."]}}